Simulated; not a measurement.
{"formula": "Sr5AgGa2", "space_group": "I4/mcm", "property": "surface energy and work function", "of": {"face": "(1 1 0)", "terminations": ["Sr2Ag2, with 2 Sr at 0.90 Å beneath it as cut", "2 Sr, with Ga at 0.78 Å beneath it as cut"]}, "method": {"name": "r²SCAN on a slab", "program": "dft", "known_error": "In our r²SCAN tests, work functions were 0.2 eV too low on average and up to 0.7 (37 faces of 16 crystals), and five elements' mean surface energies within 21% of measurement; compounds' are untested."}, "notes": ["The surface stress is rough: in our test on one face of a metal, it went from 0.8 to 1.9 N/m with the mesh and the thickness.", "The cut breaks 17.5 Sr–Sr (3.87 to 4.34 Å), 8.2 Sr–Ag (3.55 Å) and 8.2 Sr–Ga (3.38 to 3.49 Å) bonds per nm², for the two new faces together.", "The slab's two sides differ, so its energy and stress are their means, and any pair of numbers is in the order of the terminations.", "The slab is bare and stoichiometric. A learned potential (PET-OMat) chose its cut and starting positions, from which r²SCAN relaxed it, with its middle held. A reconstruction may have been missed, and no other thickness was tried."], "caution": "Some of these results are doubtful; see the notes after them.", "values": {"mean_surface_energy_J_per_m2": 0.6, "work_function_eV": [2.52, 2.58], "mean_tensile_surface_stress_averaged_over_directions_N_per_m": 0.3, "outer_atoms_move_out_from_slab_middle_A": [{"Sr": 0.03, "Ag": -0.39}, {"Sr": -0.16}]}, "structure": {"cell": {"a": 8.306, "c": 16.568}, "sites": [["Sr", "4c", 0, 0, 0], ["Sr", "16l", 0.1738, 0.6738, 0.1422], ["Ag", "4a", 0, 0, 0.25], ["Ga", "8h", 0.3925, 0.8925, 0]], "relaxed_in": "r²SCAN", "starting_structure": "a calculated one from the Alexandria database", "slab": {"atoms": 32, "thickness_A": 11.7, "surface_cell": {"a": 10.15, "b": 10.15, "gamma": 109.3}}}, "ground_state": {"method": "r²SCAN", "program": "dft", "energy_above_hull_meV_per_atom": 22, "magnetic_order": "none"}, "notes_on_the_results": {"notes": ["Another cut of this face, which the learned potential puts about as low or lower, wasn't calculated to the end or failed a check."]}, "run_times": {"this_property": ["The learned potential PET-OMat, first guess at the structure, which DFT may not use (16 atoms): 10 s on 4 vCPUs (AMD EPYC).", "The learned potential PET-OMat, screening and relaxations of candidate slabs, 3 runs (at most 112 atoms): from 79 s (1 face) to 5.5 min (14 faces) on 16 vCPUs (AMD EPYC), summing to 8.2 min.", "r²SCAN relaxation in a fixed cell, 6 runs (cell with vacuum): from 52 s (32 atoms, 25 k-points, 4 steps) to 6.5 min (64 atoms, 12 k-points, 7 steps) on 16 vCPUs (Intel Xeon), summing to 16 min.", "r²SCAN single point, 10 runs: from 35 s (32 atoms, 49 k-points, cell with vacuum) to 4.0 min (64 atoms, 24 k-points, cell with vacuum) on 16 vCPUs (Intel Xeon), summing to 21 min.", "Together these used 12 vCPU-hours.", "These runs were for 6 cuts of its faces together."]}}